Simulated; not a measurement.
{"formula": "Li3MnFeO6", "space_group": "C2", "property": "magnetocrystalline anisotropy and orbital moments", "method": {"name": "r²SCAN with spin–orbit coupling, in the projected form, by second variation, without the spins' canting", "program": "dft", "known_error": "On insulators with first-row d³ or high-spin d⁵ ions in our tests, it missed the measured anisotropy by up to 0.35 meV per magnetic atom. On eight of those in the DFT code, second variation missed by up to 0.13 meV, which was half of that crystal's measured value, and gave the wrong sign for one with a tiny anisotropy. r²SCAN has no unique form for spins that can tilt. On 60 random magnets with small cells, in the DFT code but with older PAW data and coarser k-meshes, the spin–orbit part in its multicollinear form, which we trust less, differed from the projected form's by a median of 21%, and had the other sign for 6."}, "notes": ["These values belong to the calculated collinear order, which may well not be the real one, and another order would have others.", "The anisotropy is for 0 K, and includes the dipolar energy. We haven't tested the orbital moments against measurements.", "An element's sites are numbered as they come in the structure.", "The remaining notes are on the crystal's structure and ground state.", "In our tests on oxides, the gap in r²SCAN with a U missed measured ones by 0.5 eV on average, and was about as often too wide as too narrow.", "r²SCAN+U can choose the wrong magnetic order, or give one to a crystal that really has none."], "caution": "Some of these results are doubtful; see the notes after them.", "structure": {"cell": {"a": 4.837, "b": 8.581, "c": 5, "beta": 107.56}, "sites": [["Li", "2a", 0, 0, 0], ["Li", "2a", 0, 0.3197, 0], ["Li", "2b", 0, 0.1655, 0.5], ["Mn", "2b", 0, 0.5011, 0.5], ["Fe", "2b", 0, 0.8283, 0.5], ["O", "4c", 0.2169, 0.6677, 0.7126], ["O", "4c", 0.2423, 0.9775, 0.7188], ["O", "4c", 0.2509, 0.8494, 0.2833]], "relaxed_in": "r²SCAN+U (U = 1.7 eV on Mn and 2.5 eV on Fe)", "starting_structure": "a calculated one from the Open Quantum Materials Database"}, "values": {"anisotropy_constant_MJ_per_m3": 0.31, "anisotropy_energy_meV_per_magnetic_atom": 0.097, "easy_axis": "[0.20 0 1]", "direction_is_clear_of_the_known_error": false, "orbital_moments_μB": {"spins along [0.20 0 1]": {"Mn": -0.014, "Fe": 0.007, "O2": 0.002}, "spins along [1 0 0.12]": {"Mn": -0.013, "Fe": 0.006, "O2": 0.002}}}, "ground_state": {"method": "r²SCAN+U", "program": "dft", "energy_above_hull_meV_per_atom": 68, "magnetic_order": "ferrimagnetic", "kind_of_order_is_decided_in_this_method": false}, "notes_on_the_results": {"notes": ["In the calculated order, spins are opposed in all of the Fe–Mn pairs at 2.81 Å and in all at 2.84 Å. The real crystal's pattern can be another.", "Spin–orbit coupling is added to the collinear state by second variation. In r²SCAN the spin moments within atomic spheres are Mn 2.46, Fe −2.34, O1 −0.06, O3 −0.04 μB. This calculation leaves out the U, so its moments and gap differ from the ground state's. The magnetic atoms are taken to be those of Mn and Fe. Without spin–orbit coupling, and on a rough k-mesh, the gap is about 1.3 eV.", "The easiest direction comes out as [0.20 0 1]. Spins along [1 0 0.12] cost 0.097 meV per magnetic atom more, and along b, the hardest, 0.098. The barrier between the first two is K = 0.313 MJ/m³, to within about 0.011 from the k-points and their smearing. In our tests on insulators semilocal functionals have missed by as much as this K, so which direction is easiest is in some doubt.", "In meV per magnetic atom, the energy along [1 0 0.12] less that along [0.20 0 1] is made of +0.070 from spin–orbit coupling in second variation and +0.027 from the dipolar fields between the atoms (without a sample's shape). Half the change in each element's spin–orbit energy is Li +0.000, Mn +0.025, Fe +0.040, O +0.005. That splits what two elements cause together equally between them, and would add up to the first part if second order were exact.", "Orbital moments are means over a site's atoms, projected on orthogonalised (Löwdin) atomic orbitals, in second variation, and positive where parallel to the atom's spin.", "The dipolar part is summed over the spin density of the run without spin–orbit coupling. It leaves out each atom's field on itself, taking an atom to be all the points that lie nearest to it. With touching spheres as the atoms, it would be +0.030 meV per magnetic atom, in place of +0.027.", "In its projected form, r²SCAN sees the spin density only along the direction that is being tested, so a tilt of the spins away from that direction has no exchange field. Symmetry lets the spins cant when they lie along some of these directions. The projected form leaves out the energy of that canting, which can exceed the whole anisotropy, and reverse its sign. Second variation in the multicollinear form, which includes canting but can also give an ion a false anisotropy, above all one of spin ½, would make the whole energy along [1 0 0.12] less that along [0.20 0 1] +0.096 meV per magnetic atom, in place of +0.097.", "The finest k-mesh has 1,000 points, with a smearing of 0.05 eV. The directions are compared by their free energies at that smearing. The PAW data and the cutoff, of 594 eV, are the defaults of the DFT code."]}, "run_times": {"this_property": ["r²SCAN single point (11 atoms, 5×5×5 k-mesh, spin-polarised): 19 s on 4 vCPUs (Intel Xeon).", "NumPy and SciPy, dipolar sum over the spin density: 5 s on 4 vCPUs (Intel Xeon).", "r²SCAN single point with force-theorem magnetic anisotropy, continued from the converged state, 2 runs (11 atoms, 5×5×5 k-mesh, 10×10×10 k-mesh for the non-self-consistent bands, spin-polarised): 2.5 to 2.7 min each on 4 vCPUs (Intel Xeon).", "Together these used 23 vCPU-minutes."]}}